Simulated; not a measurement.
{"material": "amorphous SiO₂/largely crystalline HfO₂ with an oxide layer of 50% Ba and 50% Y, at 3.6×10¹⁴ cations/cm²", "family": "thinner and thicker dipole layers between amorphous silica and largely crystalline hafnia", "design": {"dopant": "Y", "codopant": "Ba", "share": 50, "cations": 4}, "added_cations_1e14_per_cm2": {"Ba": 1.81, "Y": 1.81}, "method": "Learned potentials made this structure. NEP89 quenched the two films, and PET-MAD relaxed them, and then, with every mass set to 25 u, melted the middle of the stack at 5000 K, held it at 3200 K for 4.5 ps, cooled it to 1400 K in 9 ps and then to 100 K, and relaxed it. r²SCAN at 500 eV (PAW, Γ point, dipole correction) then relaxed it for up to 12 steps, towards 0.12 eV/Å. Atoms tagged 0 stayed where the potentials put them, and those tagged 2 moved as one body. The undoped stacks' and crystalline oxides' values were calculated beforehand in the DFT code, with the same PAW files. A threshold shift is the vacuum step of a blank, which is the same stack with a layer of HfO₂, less this stack's. The blank's layer has as many cations as this one. What HSE06 adds to the blank is taken from a blank with eight. No cell was tested for whether bonds still join the silica to the hafnia.", "check_against_measurements": "At this dose the method failed its check. With La, Al and Y, mean shifts from the blank were 0.165 V off, where predicting no shift gives 0.166, though the three came out in the measured order. From the stack with no layer, which wasn't the check's zero, they were 0.05 V off. The measured values were interpolated or scaled from other doses, and the other elements and quantities are unchecked at this one. No measured shift was compared for Ba. Measured with Y alone, in other stacks: −0.14 V for 0.1 nm of its oxide, and −0.22 V for 0.7 nm (Zheng et al., IEEE Transactions on Electron Devices, 2022).", "limits": "There is no silicon channel, gate metal or fixed charge, and the layer was put at the interface by hand. The potentials have no explicit long-range electrostatics. PET-MAD's energies favour large dipoles more than r²SCAN's do, so it probably exaggerates differences between layers. The slab's free faces can set its gap. The melt's height is fixed by an assumed volume for each oxide, which the added thickness mostly repeats.", "note": "This is one small glass. Its step scatters from glass to glass by 0.6 to 1.2 V, depending on the layer, so only the mean of many is a prediction. A state's shares are as the DFT code divides it among the atoms, and another division would give other shares.", "zero_of_the_shifts": "The blank only adds HfO₂ to HfO₂, which should shift nothing, yet its vacuum step lies 0.21 ± 0.05 V from that of the stack with no layer, for an unknown cause. So the zero of these shifts is unsure by about that much, and those from the blank were mostly more negative than the measured ones.", "threshold_shift_of_all_cells_V": {"mean": -0.535, "standard_error": 0.074, "cells": 128, "mean_from_the_stack_with_no_layer": -0.322}, "r2SCAN": {"vacuum_step_hafnia_less_silica_eV": -1.354, "slab_gap_eV": 4.12, "highest_filled_state_shares": {"O": 0.95, "Si": 0.02, "Hf": 0.01, "Y": 0.0, "Ba": 0.02}, "lowest_empty_state_shares": {"O": 0.41, "Si": 0.0, "Hf": 0.59, "Y": 0.0, "Ba": 0.0}, "threshold_shift_V": 0.271, "largest_force_left_eV_per_angstrom": 0.909, "dopants": {"Ba": {"effective_coordination_number": 5.86, "oxygen_bond_angstrom": 2.694, "share_of_its_oxygens_on_Si": 0.57, "share_of_its_oxygens_on_Hf": 0.57}, "Y": {"effective_coordination_number": 5.12, "oxygen_bond_angstrom": 2.229, "share_of_its_oxygens_on_Si": 0.6, "share_of_its_oxygens_on_Hf": 0.5}}, "Si_O_Si_bridges": 43, "oxygens_on_one_Si": 10, "O_O_bonds": 0}, "structure_from_the_learned_potentials": {"cell_angstrom": [10.5, 10.5, 28.0], "elements": "O O Si Si Si Si O Si O O O Si O O O O O O O O Si Si Si Si O O O O O O O Si O O O O O O Si O Si O O O Si Si Si Si O O Si Si Si O O O Si O O O O O O Si Si Si O O O O O O Hf O O O Hf O Hf O O Hf Hf O Hf O O O O Hf O Hf Hf O O O O O O O O O O O O O O O O Hf O O Hf Hf O Hf O O O O Hf Hf Hf O Hf Hf Hf Hf O O O O O O Hf O O O O Hf Hf O O Hf O O Y Ba Ba Y O O O", "tags": "010000111110011101010010010000100010011011011011111011111011000100110000112111222221222122211122112221212111111212222112121212211211222112112121111111111", "positions_angstrom": [[1.488, 1.186, 7.07], [3.794, 1.636, 9.772], [5.208, 3.607, 6.414], [2.001, 6.512, 8.635], [0.108, 1.765, 7.764], [2.524, 10.424, 6.844], [1.777, 10.278, 14.789], [4.776, 2.549, 10.697], [3.009, 5.891, 12.076], [1.665, 2.169, 13.89], [6.044, 3.443, 10.143], [10.142, 4.735, 8.064], [2.964, 9.984, 8.363], [7.457, 8.637, 11.07], [3.371, 0.398, 12.784], [3.664, 3.568, 11.303], [0.076, 7.246, 5.27], [8.092, 8.634, 13.709], [6.92, 10.474, 6.282], [8.784, 10.405, 15.388], [5.449, 0.636, 6.616], [6.545, 5.991, 6.555], [2.411, 6.96, 13.172], [3.738, 6.014, 6.279], [5.057, 3.62, 8.03], [4.8, 5.631, 10.115], [7.717, 6.801, 5.8], [5.443, 2.107, 5.937], [2.614, 6.814, 5.446], [1.752, 9.341, 5.912], [1.835, 7.179, 10.082], [5.653, 4.68, 9.093], [9.348, 0.839, 7.255], [1.266, 7.563, 7.638], [4.534, 9.803, 10.568], [9.539, 5.99, 7.244], [3.376, 6.123, 7.864], [5.42, 1.535, 11.786], [9.417, 4.306, 10.968], [9.103, 8.836, 6.385], [4.743, 0.055, 12.016], [9.925, 2.746, 11.415], [10.342, 3.314, 7.284], [0.396, 1.558, 9.361], [4.284, 5.077, 11.558], [9.23, 7.217, 6.199], [1.894, 0.661, 13.388], [7.781, 9.148, 15.222], [0.979, 7.473, 12.52], [9.167, 4.333, 9.334], [10.364, 1.246, 10.879], [4.172, 0.146, 9.241], [0.474, 7.092, 11.013], [8.222, 4.594, 11.97], [10.472, 5.553, 11.155], [9.854, 8.099, 10.291], [6.88, 8.522, 12.592], [7.96, 9.428, 8.479], [0.799, 0.557, 12.071], [9.153, 0.155, 10.626], [6.523, 4.466, 5.988], [3.907, 4.44, 5.851], [3.986, 0.092, 6.096], [8.622, 9.203, 10.063], [1.427, 7.761, 6.022], [8.323, 10.082, 7.053], [5.355, 4.731, 12.694], [2.559, 6.131, 14.586], [5.176, 6.732, 6.088], [1.083, 5.178, 8.675], [6.45, 5.825, 8.206], [5.37, 0.556, 8.236], [7.393, 1.958, 18.679], [3.816, 6.228, 17.124], [7.418, 4.61, 20.908], [0.446, 8.864, 17.001], [5.454, 10.104, 17.226], [9.23, 6.014, 19.04], [7.418, 8.391, 22.286], [0.423, 7.144, 20.705], [3.918, 4.616, 20.917], [5.668, 5.726, 21.191], [3.916, 8.394, 22.292], [9.155, 8.572, 18.878], [5.668, 0.482, 21.199], [0.418, 4.615, 20.917], [9.168, 1.845, 22.679], [5.863, 3.192, 18.27], [2.167, 1.85, 22.686], [3.918, 3.146, 22.31], [5.668, 1.847, 22.677], [0.454, 7.506, 18.602], [7.545, 7.284, 18.56], [5.777, 8.522, 18.453], [2.168, 9.542, 22.723], [2.168, 4.294, 22.73], [0.571, 3.599, 16.946], [0.346, 0.914, 16.986], [9.164, 4.29, 22.728], [0.421, 9.869, 20.907], [3.91, 1.897, 20.724], [7.325, 0.513, 17.328], [2.166, 7.1, 22.67], [3.892, 0.904, 16.924], [7.416, 1.892, 20.722], [8.926, 3.197, 18.214], [0.472, 6.128, 17.097], [5.6, 6.051, 19.065], [7.417, 5.719, 17.292], [5.483, 4.952, 17.288], [8.154, 8.288, 16.591], [3.906, 7.145, 20.706], [9.303, 10.019, 17.374], [0.42, 8.392, 22.291], [5.67, 9.538, 22.718], [2.168, 0.488, 21.204], [7.418, 9.865, 20.9], [2.148, 0.856, 18.875], [3.798, 8.836, 16.747], [3.916, 9.869, 20.907], [2.059, 10.078, 16.802], [0.418, 3.145, 22.311], [3.832, 2.163, 18.533], [9.169, 7.095, 22.659], [0.446, 2.188, 18.54], [9.168, 5.726, 21.191], [2.168, 5.732, 21.195], [3.877, 7.562, 18.622], [5.489, 0.773, 19.072], [5.671, 4.292, 22.729], [5.602, 5.352, 15.348], [2.142, 3.387, 18.924], [5.666, 7.098, 22.657], [0.42, 1.897, 20.724], [7.418, 3.143, 22.307], [2.167, 6.075, 19.096], [9.257, 0.805, 19.078], [9.167, 9.535, 22.716], [8.707, 4.455, 15.254], [9.319, 4.865, 17.072], [9.169, 0.482, 21.2], [3.418, 8.185, 13.383], [7.416, 7.139, 20.703], [2.118, 4.853, 17.486], [6.152, 9.303, 15.462], [3.753, 3.674, 16.995], [4.52, 7.416, 14.996], [3.612, 3.605, 14.25], [9.778, 2.192, 14.548], [7.175, 5.313, 13.677], [2.198, 8.621, 18.744], [5.854, 9.75, 12.83], [6.164, 7.191, 13.132]]}, "structure_after_r2SCAN": {"cell_angstrom": [10.5, 10.5, 28.0], "elements": "O O Si Si Si Si O Si O O O Si O O O O O O O O Si Si Si Si O O O O O O O Si O O O O O O Si O Si O O O Si Si Si Si O O Si Si Si O O O Si O O O O O O Si Si Si O O O O O O Hf O O O Hf O Hf O O Hf Hf O Hf O O O O Hf O Hf Hf O O O O O O O O O O O O O O O O Hf O O Hf Hf O Hf O O O O Hf Hf Hf O Hf Hf Hf Hf O O O O O O Hf O O O O Hf Hf O O Hf O O Y Ba Ba Y O O O", "tags": "010000111110011101010010010000100010011011011011111011111011000100110000112111222221222122211122112221212111111212222112121212211211222112112121111111111", "positions_angstrom": [[1.488, 1.186, 7.07], [3.803, 1.645, 9.776], [5.208, 3.607, 6.414], [2.001, 6.512, 8.635], [0.108, 1.765, 7.764], [2.524, 10.424, 6.844], [1.675, 11.093, 14.743], [4.753, 2.611, 10.685], [3.026, 5.947, 12.3], [1.746, 2.743, 13.325], [6.055, 3.465, 10.146], [10.142, 4.735, 8.064], [2.964, 9.984, 8.363], [7.379, 8.983, 10.976], [3.187, 0.504, 12.664], [3.631, 3.646, 11.234], [0.076, 7.246, 5.27], [7.988, 9.578, 13.549], [6.92, 10.474, 6.282], [8.737, 11.532, 15.058], [5.449, 0.636, 6.616], [6.545, 5.991, 6.555], [2.203, 6.917, 13.368], [3.738, 6.014, 6.279], [5.057, 3.62, 8.03], [4.773, 5.656, 10.111], [7.717, 6.801, 5.8], [5.443, 2.107, 5.937], [2.614, 6.814, 5.446], [1.752, 9.341, 5.912], [1.828, 7.191, 10.089], [5.653, 4.68, 9.093], [9.348, 0.839, 7.255], [1.266, 7.563, 7.638], [4.471, 9.81, 10.567], [9.539, 5.99, 7.244], [3.376, 6.123, 7.864], [5.371, 1.585, 11.79], [9.346, 4.414, 10.912], [9.103, 8.836, 6.385], [4.555, 0.181, 11.953], [9.828, 2.876, 11.34], [10.342, 3.314, 7.284], [0.426, 1.669, 9.348], [4.217, 5.144, 11.567], [9.23, 7.217, 6.199], [1.788, 1.138, 13.218], [7.691, 10.317, 14.952], [0.877, 7.459, 12.533], [9.095, 4.402, 9.291], [10.3, 1.397, 10.824], [4.172, 0.146, 9.241], [0.446, 7.149, 10.998], [8.227, 4.73, 11.986], [10.446, 5.611, 11.079], [9.813, 8.184, 10.328], [6.901, 8.942, 12.496], [7.96, 9.428, 8.479], [0.692, 0.752, 12.02], [9.14, 0.295, 10.494], [6.523, 4.466, 5.988], [3.907, 4.44, 5.851], [3.986, 0.092, 6.096], [8.64, 9.328, 10.011], [1.427, 7.761, 6.022], [8.323, 10.082, 7.053], [5.332, 4.81, 12.658], [1.961, 6.025, 14.718], [5.176, 6.732, 6.088], [1.083, 5.178, 8.675], [6.45, 5.825, 8.206], [5.37, 0.556, 8.236], [7.283, 3.166, 18.38], [3.768, 7.436, 16.687], [7.276, 5.862, 20.592], [0.275, 10.016, 16.777], [5.365, 11.31, 16.974], [9.095, 7.226, 18.74], [7.277, 9.643, 21.971], [0.281, 8.396, 20.39], [3.776, 5.868, 20.602], [5.527, 6.978, 20.875], [3.774, 9.646, 21.977], [9.006, 9.78, 18.606], [5.527, 1.734, 20.884], [0.276, 5.867, 20.601], [9.026, 3.097, 22.364], [5.744, 4.385, 18.045], [2.025, 3.102, 22.371], [3.776, 4.398, 21.995], [5.526, 3.099, 22.362], [0.297, 8.638, 18.283], [7.411, 8.518, 18.254], [5.692, 9.723, 18.178], [2.026, 10.794, 22.408], [2.026, 5.546, 22.414], [0.367, 4.737, 16.636], [0.265, 2.067, 16.737], [9.023, 5.542, 22.413], [0.279, 11.121, 20.592], [3.769, 3.149, 20.408], [7.224, 1.773, 16.978], [2.025, 8.352, 22.355], [3.782, 2.111, 16.635], [7.275, 3.144, 20.406], [8.836, 4.44, 18.118], [0.246, 7.299, 16.741], [5.426, 7.262, 18.761], [7.269, 6.948, 16.971], [5.353, 6.085, 17.039], [7.988, 9.496, 16.351], [3.764, 8.397, 20.391], [9.181, 11.215, 17.102], [0.278, 9.644, 21.976], [5.528, 10.79, 22.403], [2.026, 1.74, 20.889], [7.276, 11.117, 20.585], [2.044, 2.022, 18.627], [3.762, 10.021, 16.547], [3.775, 11.121, 20.592], [1.965, 11.158, 16.753], [0.276, 4.397, 21.996], [3.682, 3.381, 18.264], [9.028, 8.347, 22.343], [0.311, 3.408, 18.247], [9.026, 6.978, 20.875], [2.026, 6.984, 20.88], [3.757, 8.702, 18.266], [5.388, 1.968, 18.771], [5.529, 5.544, 22.414], [5.47, 6.23, 15.09], [1.982, 4.569, 18.524], [5.524, 8.35, 22.342], [0.278, 3.149, 20.409], [7.276, 4.395, 21.992], [2.055, 7.266, 18.659], [9.108, 2.001, 18.776], [9.025, 10.787, 22.401], [8.492, 5.224, 15.179], [9.144, 5.995, 16.852], [9.028, 1.734, 20.884], [3.098, 8.2, 13.681], [7.275, 8.39, 20.388], [1.948, 6.037, 16.894], [6.083, 10.589, 15.171], [3.658, 4.835, 16.77], [4.814, 8.414, 14.745], [3.687, 3.817, 14.37], [9.963, 3.266, 14.282], [7.069, 5.602, 13.574], [2.068, 9.809, 18.434], [5.488, 9.742, 12.848], [6.443, 7.533, 13.048]]}, "run_times": ["melt and quench of 2 cells with the learned potential PET-MAD, 64 runs (153 atoms): 1,870 to 5,090 s each on 4 vCPUs (AMD EPYC, Intel Xeon).", "r²SCAN relaxation, 128 runs (153 atoms): 103 to 1,250 s each on 16 vCPUs (AMD EPYC, Intel Xeon).", "HSE06 single point, 4 runs (153 atoms): 381 to 768 s each on 16 vCPUs (AMD EPYC, Intel Xeon)."]}